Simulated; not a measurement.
{"formula": "SrClF", "space_group": "P4/nmm", "property": "relaxed structure and ground state", "method": {"name": "PBE", "program": "dft", "in_general": "The crystal is relaxed with density functional theory in a plane-wave PAW code, using PBE, a GGA functional, with spin. DFT starts from a learned potential's guess (PET-MAD or PET-OMat) where that lies near the starting structure, and from the starting structure too where the guess goes far. A few collinear magnetic orders are tried wherever a moment survives, and the relaxation keeps the starting symmetry unless such an order lowers it. All this is at 0 K, for perfectly ordered crystals, without zero-point energy, spin–orbit coupling, a Hubbard U or long-range dispersion forces."}, "values": {"volume_Å3_per_atom": 20.4, "density_g_per_cm3": 3.85, "formation_energy_eV_per_atom": -3.264, "band_gap_eV": 5.94, "least_direct_gap_eV": 5.94, "magnetic_order": "none"}, "structure": {"origin_choice": 2, "cell": {"a": 4.166, "c": 7.055}, "sites": [["Sr", "2c", 0.25, 0.25, 0.2001], ["Cl", "2c", 0.25, 0.25, 0.6436], ["F", "2a", 0.75, 0.25, 0]], "relaxed_in": "PBE", "starting_structure": "a measured one from the Crystallography Open Database", "before_relaxation": {"space_group": "P4/nmm", "origin_choice": 2, "cell": {"a": 4.126, "c": 6.958}, "sites": [["Sr", "2c", 0.25, 0.25, 0.2015], ["Cl", "2c", 0.25, 0.25, 0.6429], ["F", "2a", 0.75, 0.25, 0]]}}, "measured": ["Measured at an unlisted temperature: a = 4.126 Å and c = 6.958 Å (Sauvage, Acta Crystallographica B, 1974; COD 9013892). The relaxed volume is 3.4% larger. In the measured cell, the relaxed fractional coordinates put every atom within 0.01 Å of its measured place."], "notes_on_the_results": {"notes": ["Relaxed SrClF: space group P4/nmm, 6 atoms in the primitive cell, 20.40 Å³ per atom, 3.85 g/cm³", "Neighbours: Sr has 4 F at 2.52 Å and 5 Cl (1 at 3.13 and 4 at 3.15 Å). Cl has 5 Sr (1 at 3.13 and 4 at 3.15 Å). F has 4 Sr at 2.52 Å.", "Formation energy: −3.264 eV per atom, from fcc Sr (space group Fm-3m), Cl₂ molecules and F₂ molecules.", "Magnetism: no moments survive from a start with parallel spins.", "Band gap (PBE): 5.94 eV, direct, at Γ."]}, "run_times": {"this_calculation": ["PBE single point, 2 runs (6 atoms): 4 s (72 k-points, spin-polarised) and 5 s (294 k-points) on 4 vCPUs (Intel Xeon).", "PBE relaxation (6 atoms, 72 k-points, 5 steps): 5 s on 4 vCPUs (Intel Xeon).", "PBE single point with band energies, 2 runs (6 atoms, 72 k-points): 3 s (bands at 3 k-points) and 4 s (bands at 66 k-points) on 4 vCPUs (Intel Xeon).", "Together these used 84 vCPU-seconds."]}}